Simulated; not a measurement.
{"material": "amorphous Si₇₈Al₂₂ oxynitride with 76% N", "nominal_atomic_percent": {"Al": 9.28, "N": 43.93, "O": 13.87, "Si": 32.92}, "how_its_cells_were_made": "The learned potential PET-MAD-S 1.6 cooled 6 melts of about 102 atoms (starting temperature 3800 to 4200 K) at 84 to 92 K/ps, with its pressure corrected to DFT's, to 45% of their starting temperature, and then to 300 K in a few ps. VASP, in r²SCAN+rVV10 without spin, then relaxed each glass's atoms and volume at 0 K. Springs kept the hot anions from pairing. So fast a quench leaves more disorder than a real glass has, and the composition may really crystallise or unmix.", "cell": "Number 2 of 6. One cell's values scatter about the glass's.", "atoms_in_the_cell": {"Al": 10, "N": 46, "O": 14, "Si": 34}, "structure": {"method": "A learned potential's quench, last relaxed in r²SCAN+rVV10 by our DFT code.", "cubic_cell_side_angstrom": 10.341, "positions_angstrom": {"Al": [[7.79, 3.12, 1.47], [4.91, 1.94, 1.74], [5.44, 1.64, 5.06], [4.4, 7.92, 5.34], [6.87, 8.04, 3.35], [4.56, 7.6, 1.78], [3.58, 5.02, 9.26], [4.01, 9.42, 7.84], [10.17, 2.35, 9.97], [3.0, 0.24, 5.52]], "N": [[0.83, 7.31, 6.46], [7.55, 9.29, 2.21], [10.08, 3.91, 8.95], [2.11, 5.83, 8.47], [7.78, 0.01, 8.96], [4.47, 4.96, 3.84], [3.03, 7.26, 0.84], [1.73, 6.28, 2.94], [1.56, 10.03, 6.51], [5.87, 6.3, 1.58], [7.98, 5.41, 10.23], [6.0, 2.04, 8.48], [6.59, 7.95, 7.66], [4.22, 9.48, 1.36], [3.78, 7.6, 7.34], [8.77, 2.06, 7.31], [3.41, 2.09, 5.3], [7.39, 8.5, 5.01], [8.22, 2.6, 10.07], [8.86, 4.41, 2.05], [2.82, 4.98, 6.04], [5.59, 0.82, 3.25], [7.2, 7.93, 10.27], [1.35, 9.73, 1.5], [2.91, 10.05, 3.79], [0.41, 8.72, 4.11], [9.82, 5.79, 4.2], [6.08, 3.25, 5.78], [5.03, 8.23, 3.54], [8.36, 1.67, 2.37], [1.7, 3.93, 4.06], [9.18, 7.19, 2.04], [0.82, 1.32, 3.62], [6.94, 5.17, 3.88], [10.33, 4.62, 6.45], [1.32, 2.45, 7.1], [9.27, 3.29, 4.43], [0.51, 5.78, 0.47], [3.29, 0.79, 8.15], [2.98, 4.61, 0.68], [0.24, 0.68, 8.97], [5.73, 6.32, 6.05], [3.69, 3.51, 8.11], [5.28, 5.94, 9.17], [9.23, 9.57, 6.69], [3.26, 2.35, 2.42]], "O": [[4.43, 9.66, 6.02], [6.75, 0.74, 6.0], [4.03, 2.2, 0.09], [2.0, 9.14, 9.59], [9.55, 9.1, 0.1], [8.78, 0.48, 4.46], [6.01, 3.5, 1.84], [1.24, 2.4, 0.57], [8.43, 6.41, 6.3], [7.47, 4.18, 7.84], [6.35, 1.09, 0.81], [2.96, 7.02, 5.01], [5.23, 9.53, 9.09], [9.76, 6.37, 8.45]], "Si": [[7.95, 10.01, 5.55], [6.74, 8.96, 9.0], [0.42, 8.9, 5.91], [9.09, 0.42, 7.92], [2.05, 5.95, 1.28], [0.64, 9.78, 10.27], [7.12, 0.54, 2.32], [0.25, 4.34, 4.79], [5.26, 6.82, 7.72], [7.03, 2.71, 7.14], [7.17, 7.35, 6.21], [8.57, 4.72, 3.67], [7.04, 1.38, 9.64], [5.73, 4.83, 5.12], [8.34, 4.16, 9.19], [4.38, 9.79, 3.02], [9.91, 6.23, 6.83], [1.64, 0.88, 7.73], [1.29, 10.01, 3.21], [0.21, 7.09, 3.35], [8.43, 8.42, 1.06], [2.74, 8.91, 0.75], [6.52, 6.33, 10.31], [5.71, 4.98, 2.64], [0.63, 5.52, 9.15], [2.79, 5.44, 4.29], [2.69, 2.97, 0.96], [2.42, 6.52, 6.85], [9.46, 1.75, 3.71], [4.28, 2.08, 8.74], [2.83, 3.35, 6.64], [9.26, 5.72, 1.11], [2.3, 2.36, 3.81], [10.15, 3.2, 7.31]]}}, "density": {"method": "The volume that VASP's r²SCAN+rVV10 gave after the learned potential's quench.", "known_error": "It was 4% from the measured density (root mean square) in 45 oxide glasses and dense films.", "g_per_cm3": 3.14}, "thermal_conductivity": {"method": "Calculated by the harmonic theory of Allen and Feldman, in r²SCAN+rVV10 without spin, by our plane-wave PAW DFT code. That relaxed the cell's atoms again at its volume, to 0.003 eV/Å, and found its force constants by perturbation theory, at 500 eV and Γ. They were interpolated to 4×4×4 wavevectors, with the long-ranged forces of the Born charges. A mode's diffusivity sums its couplings to the others by the heat flux, and we gave that sum's delta function a Gaussian's standard deviation of 1.7 meV, which is four spacings of the lower half of the modes. The modes have Bose–Einstein statistics, and the structure is frozen at every temperature. Anharmonicity, the long free paths of sound waves, any electrons' heat and a film's interfaces are left out.", "known_error": "It usually reads low, and it failed its check on films. For about 55 bulk oxide glasses at room temperature, it gave a median 0.8 of the measured value, and 0.65 to 1.1 for eight in ten. About a quarter of those were measured as diffusivities, which we multiplied by our own heat capacities. For 19 oxide and nitride films the median was 0.8 too, but that range was 0.5 to 1.6, and it predicted the changes between one laboratory's films no better than assuming none. In–Zn and In–Ga–Zn oxides read 0.45 to 0.75, and no oxide of Hf or Zr could be checked. Other temperatures are nearly unchecked, and the cold values can be much lower still, as Si₃N₄'s was at 100 K.", "cautions": ["Some of these results are doubtful; see the notes after them."], "at_300_k_w_per_m_k": 1.45, "along_x_y_and_z_at_300_k_w_per_m_k": [1.45, 1.44, 1.45], "by_temperature_w_per_m_k": {"100 K": 0.51, "150 K": 0.844, "200 K": 1.1, "250 K": 1.3, "300 K": 1.45, "400 K": 1.65, "500 K": 1.76, "600 K": 1.84}, "notes_on_the_results": {"cautions": ["In this cell, halving or doubling the Gaussian changes the value at 100 K by 15%."]}}, "dielectric_response": {"method": "Perturbation theory in r²SCAN+rVV10 by our DFT code, on a shifted 2×2×2 mesh, with the ions' part from the harmonic modes at Γ. One soft mode can dominate that part in a cell.", "known_error": "These weren't themselves checked against measurements. In 356 oxide cells both constants were a median 2% above those of a method in VASP, whose static constant erred by about 25% against measured oxides. That one was 1.6 to 1.8 times too high for five of nine films with much La or Zr, and only 0.4 to 0.6 of the four highest measured constants, those of Nb₂O₅, SrTa₂O₆, LaLuO₃ and a bismuth borate.", "electronic_dielectric_constant": 3.92, "static_dielectric_constant": 8.95, "mean_born_charges_e": {"Al": 2.85, "N": -2.44, "O": -2.06, "Si": 3.31}}, "run_times": ["r²SCAN+rVV10 relaxation, perturbation theory with a field and Allen–Feldman sums in our DFT code (104 atoms): 351 s on 16 vCPUs (AMD EPYC)."]}